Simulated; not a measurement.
{"formula": "Sc2(SeO4)3", "space_group": "P2_1/c", "property": "band gap", "method": {"name": "HSE06, without phonons or spin–orbit coupling, but for the values that name the coupling", "program": "dft"}, "values": {"band_gap_eV": 6.12, "gap_type": "direct", "valence_top_at": "Γ", "conduction_bottom_at": "Γ", "least_direct_gap_eV": 6.12, "band_gap_with_spin_orbit_eV": 6.12}, "structure": {"cell": {"a": 8.913, "b": 9.224, "c": 15.2, "beta": 124.86}, "sites": [["Sc", "4e", 0.1315, 0.0318, 0.3844], ["Sc", "4e", 0.3691, 0.0335, 0.1175], ["Se", "4e", 0.0416, 0.7472, 0.5068], ["Se", "4e", 0.2453, 0.1229, 0.849], ["Se", "4e", 0.4672, 0.6167, 0.8569], ["O", "4e", 0.0158, 0.625, 0.9246], ["O", "4e", 0.0351, 0.6875, 0.1049], ["O", "4e", 0.0584, 0.0262, 0.777], ["O", "4e", 0.1239, 0.1312, 0.0645], ["O", "4e", 0.2024, 0.2034, 0.3262], ["O", "4e", 0.2382, 0.6676, 0.5565], ["O", "4e", 0.3212, 0.0772, 0.5459], ["O", "4e", 0.3337, 0.6064, 0.8987], ["O", "4e", 0.3396, 0.0895, 0.9759], ["O", "4e", 0.388, 0.0817, 0.8182], ["O", "4e", 0.3953, 0.0002, 0.2601], ["O", "4e", 0.4635, 0.7194, 0.3149]], "relaxed_in": "r²SCAN", "starting_structure": "a measured one from the Crystallography Open Database"}, "ground_state": {"method": "r²SCAN", "program": "dft", "energy_above_hull_meV_per_atom": 0, "band_gap_eV": 4.67, "magnetic_order": "none"}, "notes_on_the_results": {"notes": ["Spin–orbit coupling doesn't change the gap in r²SCAN on this structure, and so is taken not to change HSE06's."], "on_the_method": {"known_error": "In our tests on 19 crystals other than halides to which it gave over 6 eV, HSE06 missed the measured gap, mostly an edge of absorption, by 0.65 eV on average, and was usually too narrow."}}, "run_times": {"this_property": ["HSE06 single point with band energies (68 atoms, 6 k-points, bands at 6 k-points): 63 s on 32 vCPUs (AMD EPYC).", "r²SCAN+SOC single point with band energies (68 atoms, 12 k-points, with a search for the band edges over many further k-points): 99 s on 16 vCPUs (AMD EPYC).", "Together these used 60 vCPU-minutes.", "Of these, the runs added for a study of the band edges with spin–orbit coupling (methods run: r²SCAN+SOC) used 26 vCPU-minutes.", "A calculation may also rest on runs that weren't added for it."]}}